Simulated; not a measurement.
{"formula": "MgMn4Rh5", "space_group": "P4/mmm", "property": "magnetic moments under pressure", "method": {"name": "r²SCAN, from cells of slightly less and more volume with the shape and atoms relaxed, at 0 K", "program": "dft", "known_error": "In our tests of r²SCAN on three strongly magnetic metals, the net moment's fall with pressure was within 12% of the measured one in two of them, but three times too small in YFe₂, and in 29 crystals whose d ln m/d ln V was 1 or more, another meta-GGA found no magnetic order in half, and typically differed by a factor of two in the rest."}, "notes": ["r²SCAN can give V, Cr or Mn moments that are too large, or that the real metal lacks, and may then make it far too soft. In one test, on ten metals in which a third or more of the atoms were of those elements and had at least 1 μB, three bulk moduli were 24 to 43% below the measured ones, and the rest within 18%.", "The remaining notes are on the crystal's structure and ground state.", "r²SCAN can give a metal moments that are too large, or that the real one lacks, and can choose the wrong order.", "r²SCAN's large moments on Mn made several metals' volumes over 5% too large in our tests."], "structure": {"cell": {"a": 3.041, "c": 15.147}, "sites": [["Mg", "1a", 0, 0, 0], ["Mn", "2g", 0, 0, 0.2026], ["Mn", "2g", 0, 0, 0.4007], ["Rh", "1d", 0.5, 0.5, 0.5], ["Rh", "2h", 0.5, 0.5, 0.1058], ["Rh", "2h", 0.5, 0.5, 0.3024]], "relaxed_in": "r²SCAN", "starting_structure": "a calculated one from the Alexandria database"}, "values": {"log_moment_slope_with_log_volume": 0.4, "hydrostatic_bulk_modulus_GPa": 166}, "ground_state": {"method": "r²SCAN", "program": "dft", "energy_above_hull_meV_per_atom": 2, "magnetic_order": "antiferromagnetic"}, "notes_on_the_results": {"notes": ["With 2% less and more volume (steps of 0.02 in ln V), and the shape and atoms relaxed, in the same magnetic order, the pressure changes by +3.51 and −3.12 GPa, which is a bulk modulus of 166 GPa. Each 1% of volume changes a by 0.31% and c by 0.39%.", "The integral of the spin density's size, which is 1.78 μB per atom, changes by −0.75% when squeezed and by +0.83% when stretched, so d ln m/d ln V is 0.40."]}, "run_times": {"this_property": ["r²SCAN relaxation in a fixed cell, 5 runs (20 atoms, 324 k-points, spin-polarised): from 20 s (1 step) to 44 s (4 steps) on 16 vCPUs (AMD EPYC), summing to 2.6 min."]}}